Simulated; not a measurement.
{"formula": "V8Sn", "space_group": "I4/mmm", "property": "electric field gradients and quadrupole couplings", "method": {"name": "r²SCAN", "program": "dft", "known_error": "In our tests on 74 crystals, none a known magnet or with a U, 83 quadrupole couplings lay typically 10% from the measured ones, but small ones can be far off, and in four salts with nearly degenerate d orbitals Fe's Mössbauer splittings were mostly 1.6 to 3 times too large."}, "notes": ["The gradients are for atoms at rest. Vzz is the tensor's principal value of largest size. A coupling is the size of eQVzz/h, for the isotope's tabulated quadrupole moment Q (Stone, IAEA, INDC(NDS)-0833, 2021). A site's number counts its element's sites in the structure's order.", "Spin–orbit coupling is left out, which can move the gradients at and beside Sn. In our tests it moved some heavy elements' by next to nothing, and Bi's in Bi₂Se₃ by over half.", "The gradients are those of the magnetic state, whose order, uneven filling of the orbitals or slight distortion can give a site a gradient or an asymmetry that the structure's symmetry forbids. Where it makes a site's atoms differ, the largest is given. An NQR line leaves out the hyperfine field of that order, which would split it."], "caution": "Some of these results are doubtful; see the notes after them.", "structure": {"cell": {"a": 9.125, "c": 3.079}, "sites": [["V", "8h", 0.3219, 0.3219, 0], ["V", "8i", 0.3402, 0, 0], ["Sn", "2a", 0, 0, 0]], "relaxed_in": "r²SCAN", "starting_structure": "a calculated one from the Alexandria database"}, "values": {"sites": {"V1": {"Vzz_1e21_V_per_m2": -2.43, "asymmetry": 0.54, "Vzz_axis": "at right angles to c", "isotope": "51V", "quadrupole_coupling_size_MHz": 3.05, "highest_NQR_line_MHz": 0.634}, "V2": {"Vzz_1e21_V_per_m2": 2.91, "asymmetry": 0.14, "Vzz_axis": "at right angles to c", "isotope": "51V", "quadrupole_coupling_size_MHz": 3.67, "highest_NQR_line_MHz": 0.784}, "Sn": {"Vzz_1e21_V_per_m2": 8.32, "asymmetry": 0.03}}}, "ground_state": {"method": "r²SCAN", "program": "dft", "energy_above_hull_meV_per_atom": 32, "magnetic_order": "antiferromagnetic", "kind_of_order_is_decided_in_this_method": false}, "notes_on_the_results": {"notes": ["By Löwdin's projections, V1's d orbitals hold 4.04 electrons, and dxy + dx²−y² − (dxz + dyz)/2 − dz² is +0.02, with z along the axis of Vzz; V2's d orbitals hold 3.99 electrons, and dxy + dx²−y² − (dxz + dyz)/2 − dz² is +0.07, with z along the axis of Vzz. These counts move charge from anions to cations, so they compare only between sites with like neighbours, and to about 0.03 electron. A positive imbalance makes Vzz more positive, but uneven p orbitals, which aren't counted, often outweigh it.", "At Sn, a coarser mesh of k-points may change the gradient by up to a quarter, or by 0.04 × 10²¹ V/m² where it is small.", "The remaining notes are on the crystal's structure and ground state.", "The magnetic order is undecided, since the lowest states are too close to rank with confidence. Only some starts reach its moments, and DFT often gives such a metal moments that the real one lacks, so this one's may not be real."]}, "run_times": {"this_property": ["r²SCAN single point with electric field gradients, 2 runs (18 atoms, spin-polarised): 2.1 min (405 k-points) and 4.2 min (768 k-points) on 16 vCPUs (AMD EPYC).", "r²SCAN single point (18 atoms, 384 k-points, spin-polarised): 2.2 min on 16 vCPUs (AMD EPYC).", "Together these used 2.3 vCPU-hours."]}}